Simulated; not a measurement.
{"formula": "NiO2", "space_group": "R-3m", "property": "band gap", "method": {"name": "HSE06, without phonons or spin–orbit coupling, but for the values that name the coupling", "program": "dft", "known_error": "In our tests on eight compounds of Cr, Fe, Co or Ni without moments, HSE06's gap was always wider than the measured one, by 0.5 to 2.3 eV, about as much as it lay above plain r²SCAN's."}, "notes": ["If this gap lies between the filled and the empty d levels of Ni, HSE06 may overstate it, since in pyrite it sets such levels over 1 eV farther apart than GW does (Zhang and Jiang, 2021, Front. Chem. 9, 747972).", "HSE06's band edges were sought on its k-mesh, at points where the ground state's bands lie at or near their edges, and where its own levels pointed to a narrower gap. So a place that symmetry doesn't fix is usually taken from those bands, and is only rough.", "Coordinates of k are in the reciprocal axes of the conventional cell."], "structure": {"cell": {"a": 2.769, "c": 13.164}, "sites": [["Ni", "3a", 0, 0, 0], ["O", "6c", 0, 0, 0.2616]], "relaxed_in": "r²SCAN+U+rVV10 (U = 2.4 eV on Ni)", "starting_structure": "a calculated one from the Alexandria database"}, "values": {"band_gap_eV": 2.57, "gap_type": "indirect", "valence_top_at": "near k = (0.1, 0.1, 0)", "conduction_bottom_at": "near k = (0.28, 0, 0.95)", "least_direct_gap_eV": 2.89, "least_direct_gap_at": "near k = (0.25, 0, 0.77)", "band_gap_with_spin_orbit_eV": 2.57}, "ground_state": {"method": "r²SCAN+U+rVV10", "program": "dft", "energy_above_hull_meV_per_atom": 156, "band_gap_eV": 1.56, "magnetic_order": "none"}, "notes_on_the_results": {"notes": ["Spin–orbit coupling doesn't change the gap in r²SCAN on this structure, and so is taken not to change HSE06's."]}, "run_times": {"this_property": ["HSE06 single point with band energies (3 atoms, 320 k-points, bands at 5 k-points): 8 s on 16 vCPUs (AMD EPYC).", "r²SCAN single point, 2 runs (3 atoms): 4 s (320 k-points) and 5 s (1,323 k-points) on 4 vCPUs (AMD EPYC).", "r²SCAN single point with band energies, 3 runs (3 atoms, 320 k-points): from 5 s (bands at 215 k-points) to 5 s (bands at 11 k-points) on 4 vCPUs (AMD EPYC), summing to 15 s.", "r²SCAN+SOC single point with band energies (3 atoms, 320 k-points, with a search for the band edges over many further k-points): 6 s on 4 vCPUs (AMD EPYC).", "Together these used 4.1 vCPU-minutes.", "Of these, the runs added for a hybrid functional (methods run: HSE06) used 2.1 vCPU-minutes.", "Of these, the runs added for a study of the band edges with spin–orbit coupling (methods run: r²SCAN, r²SCAN+SOC) used 2.0 vCPU-minutes.", "A calculation may also rest on runs that weren't added for it."]}}